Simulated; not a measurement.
{"formula": "ZnInGaO4", "crystal": "ordered InGaZnO4", "space_group": "R3m", "property": "how much a point defect lowers the lattice thermal conductivity", "of": {"defect": "Ti on Ga's site", "site": "3a (0, 0, 0.4313)", "charge": 1, "unpaired_electrons": 0, "guest's_distance_from_that_site_in_r²SCAN_Å": 0.01, "masses_amu": {"Ti": 47.9, "Ga": 69.7}, "1e20_per_cm3_as_percent_of_the_atoms": 0.12}, "series": ["Defects on Ga's site in ordered InGaZnO4, at a charge of +1, as scatterers of heat", "Ti on Ga's site in ordered InGaZnO4, at each charge, as a scatterer of heat", "Ti on Ga's site in different crystals, at a charge of +1, as a scatterer of heat"], "method": {"programs": "VASP 6.6.1 for the forces, phono3py 4.13 for three-phonon scattering and the Boltzmann equation, FourPhonon 1.3 for four-phonon scattering, and our own scripts for the sum over the three lowest branches, isotope scattering (by Tamura's formula), relaxations, force constants and T-matrix", "steps": ["The defect's spin and starting structure were taken from a separate search of ours in VASP, among several structures. By that search's energies in r²SCAN, set against HSE06's band edges, this is its stable charge for Fermi levels from 0 to 3 eV above the valence-band top, in a gap of 3.03 eV.", "It was relaxed in r²SCAN in supercells of 63 and 175 sites, and from r²SCAN's structure in HSE06 and in PBEsol in 63, each at that method's own lattice constants, in a uniform background charge. Its distances and stretching constants are given for the large supercell in r²SCAN, and for the small one in the other two.", "In each of those, force constants were calculated for the guest and its first neighbours, and for any far-moved or spin-bearing atoms and their neighbours, by moves of ±0.02 Å, with symmetry used for equivalent atoms. In r²SCAN's small supercell that was done for the nearest 15 atoms, out to about the second neighbours, and every method takes the outer ones' part from there. HSE06 and PBEsol take the change from the small supercell to the large one from r²SCAN. Further out, to about 9 Å, the change in the force constants comes from the defect's strain and the pure crystal's third-order constants.", "Each phonon's rate of scattering is the T-matrix's, which holds to all orders for one defect in an endless crystal (after Mingo and others, 2010). It's averaged over the defect's orientations, multiplied by the concentration, and added to the phonon's other rates. A rate that is given for a frequency is a weighted mean over the phonons within about 12% of it, each scaled to it as the fourth power (or within about 20% and as the square, for the pure crystal's). So near a sharp resonance it can be far from the rate at that very frequency. Mass and bonds interfere, so their separate parts don't add up to the whole. A resonance here is a frequency at which one scattering channel's phase shift rises through an odd multiple of π/2, where that channel scatters as strongly as it can. It may be sharp or very broad, and is counted only if the shift goes on by at least 0.1π before it falls back. The shifts are found with the crystal's spectrum smoothed over about 0.2% of its highest frequency, so a resonance that needs a sharper feature of that spectrum, such as a flat band's edge, isn't counted. In 200 tests on coarser grids of frequencies and wavevectors, 96% gave the same result within 3%. In the others the lowest resonance moved by up to 60%, or was found on only one grid.", "The pure crystal was relaxed in each method, at 0 K and with no thermal expansion. HSE06's was relaxed in r²SCAN with the hybrid's change in the forces and stress added, as found in a supercell of 63 atoms.", "Its harmonic force constants come from moving each atom by ±0.02 Å, in r²SCAN in a supercell of 224 atoms. HSE06's and PBEsol's are those, plus the method's own difference from r²SCAN in 63 atoms. Each supercell has one k-point, away from Γ, and a cutoff of 420 eV. The dipoles' long-range part has VASP's Born charges in PBEsol, and the electronic permittivity in r²SCAN from our DFT code. It's multiplied by 1.07 in HSE06 and 0.89 in PBEsol, as fitted to their distant force constants.", "Its third- and fourth-order constants were fitted to the forces in small, randomly shaken supercells, in r²SCAN and in PBEsol. HSE06 has no fit of its own. It takes r²SCAN's, with the third order multiplied by 0.97, the ratio of the two methods' cubic forces in one shaken supercell.", "The conductivity is the lattice's alone, with three-phonon, four-phonon and natural isotope scattering, and is a mean over directions unless one is named. Relaxation times were summed over a mesh of 4,761 wavevectors, except in the three lowest branches, which our own script summed over 6,000 distinct ones that crowd towards Γ. There the three- and four-phonon rates are interpolated, with the three-phonon ones near Γ calculated on meshes two and four times as fine. For longer waves than were calculated, both are taken to fall as the square of the frequency. What the full solution of the Boltzmann equation adds to the relaxation times' result was taken from a mesh of 729 wavevectors, and the tunnelling between branches was added."], "known_error": "This method missed our pass mark against measurements at 300 K. For 11 impurities that give few free carriers, r²SCAN's added thermal resistivity is typically off by a factor of 1.6, either way, where the mark was 1.5. The worst three are off by 2.5 to 3, and the conductivity itself typically by 22%. Of 21 pairs of their samples that differ clearly, 15 are in the right order. A twelfth impurity gave no result. No oxide is in that check. It's much worse for dopants that give free carriers. For five in Si, 3C-SiC and GaN, the measured added resistivity is typically four times r²SCAN's, and can be far more, probably because the carriers' own scattering is left out. So these values aren't those of a crystal with that many free carriers. The change in the force constants is cut off beyond the nearest atoms, in every method alike. Against r²SCAN's own forces for a frozen sound wave, on ten dopants, that put the bonds' part of the scattering off by about 10% in the middle of the acoustic band, and by a typical factor of 1.5 (2.7 at worst) at the lowest frequencies tested, either way. Against published calculations of 12 defects, r²SCAN's added resistivity is within 40% for nine. For three shallow dopants it's about two to four times smaller than theirs, which we haven't explained."}, "results": {"r²SCAN": {"mean_conductivity_at_300_K_without_free_carriers_W_per_m_K": {"pure": 24.6, "1e17 per cm³": 24.6, "1e18 per cm³": 24.6, "1e19 per cm³": 24.6, "1e20 per cm³": 24.0, "1e21 per cm³": 20.1}, "defects_per_cm3_that_lower_it_by": {"a tenth": 4.4e+20, "half": "over 1e21"}, "with_1e20_defects_per_cm3": {"fall_at_300_K_percent": 2.7, "added_thermal_resistivity_at_300_K_m_K_per_kW": 1.1, "conductivity_at_300_K_with_part_of_the_scattering_W_per_m_K": {"the change of mass alone": 24.5, "the change of the bonds alone": 24.0}, "other_conductivities_W_per_m_K": {"across c, at 300 K": {"pure": 27.8, "with_defects": 27.0}, "along c, at 300 K": {"pure": 18.2, "with_defects": 17.9}, "at 200 K": {"pure": 43.5, "with_defects": 41.5}, "at 400 K": {"pure": 17.2, "with_defects": 16.9}, "at 600 K": {"pure": 10.6, "with_defects": 10.5}, "with boundaries that limit free paths to 20 nm, at 300 K": {"pure": 5.76, "with_defects": 5.58}, "with boundaries that limit free paths to 100 nm, at 300 K": {"pure": 10.4, "with_defects": 10.0}, "with boundaries that limit free paths to 1000 nm, at 300 K": {"pure": 17.0, "with_defects": 16.4}}, "below_which_half_of_the_heat_is_carried_by_relaxation_times_at_300_K": {"frequency_THz": {"pure": 1.7}, "free_path_nm": {"pure": 180}}, "mean_scattering_rates_of_phonons_at_300_K_per_ns": {"0.5 THz": {"by_the_defects": 0.0042, "by_their_mass_alone": 0.00058, "by_their_bonds_alone": 0.0037, "in_the_pure_crystal": 1.8}, "1 THz": {"by_the_defects": 0.061, "by_their_mass_alone": 0.0092, "by_their_bonds_alone": 0.056, "in_the_pure_crystal": 8.0}, "1.5 THz": {"by_the_defects": 0.29, "by_their_mass_alone": 0.052, "by_their_bonds_alone": 0.27, "in_the_pure_crystal": 21}, "2 THz": {"by_the_defects": 0.95, "by_their_mass_alone": 0.13, "by_their_bonds_alone": 0.92, "in_the_pure_crystal": 37}, "3 THz": {"by_the_defects": 25, "by_their_mass_alone": 0.24, "by_their_bonds_alone": 25, "in_the_pure_crystal": 130}, "4 THz": {"by_the_defects": 11, "by_their_mass_alone": 1.1, "by_their_bonds_alone": 17, "in_the_pure_crystal": 170}}}, "lowest_resonance": "none up to 6.1 THz, below which over 90% of the pure crystal's heat is carried", "the_guest's_neighbours": [{"to": "3 O", "distance_Å": 1.87, "stretching_constant_eV_per_Å2": 12.4}, {"to": "1 O", "distance_Å": 1.96, "stretching_constant_eV_per_Å2": 5.2}, {"to": "1 O", "distance_Å": 1.98, "stretching_constant_eV_per_Å2": 4.9}], "Ga's_neighbours_in_the_pure_crystal": [{"to": "3 O", "distance_Å": 1.92, "stretching_constant_eV_per_Å2": 7.7}, {"to": "1 O", "distance_Å": 1.95, "stretching_constant_eV_per_Å2": 5.6}, {"to": "1 O", "distance_Å": 1.97, "stretching_constant_eV_per_Å2": 5.3}], "principal_stiffnesses_against_moving_that_atom_alone_eV_per_Å2": {"Ti": [20.2, 31.4, 31.4], "Ga in the pure crystal": [17.6, 20.7, 20.7]}}, "HSE06": {"mean_conductivity_at_300_K_without_free_carriers_W_per_m_K": {"pure": 25.5, "1e17 per cm³": 25.5, "1e18 per cm³": 25.5, "1e19 per cm³": 25.4, "1e20 per cm³": 24.8, "1e21 per cm³": 20.7}, "defects_per_cm3_that_lower_it_by": {"a tenth": 4.3e+20, "half": "over 1e21"}, "with_1e20_defects_per_cm3": {"fall_at_300_K_percent": 2.8, "added_thermal_resistivity_at_300_K_m_K_per_kW": 1.1, "conductivity_at_300_K_with_part_of_the_scattering_W_per_m_K": {"the change of mass alone": 25.3, "the change of the bonds alone": 24.8}, "other_conductivities_W_per_m_K": {"across c, at 300 K": {"pure": 28.7, "with_defects": 27.8}, "along c, at 300 K": {"pure": 19.1, "with_defects": 18.7}, "at 200 K": {"pure": 44.8, "with_defects": 42.7}, "at 400 K": {"pure": 17.8, "with_defects": 17.4}, "at 600 K": {"pure": 11.0, "with_defects": 10.9}, "with boundaries that limit free paths to 20 nm, at 300 K": {"pure": 5.88, "with_defects": 5.68}, "with boundaries that limit free paths to 100 nm, at 300 K": {"pure": 10.7, "with_defects": 10.3}, "with boundaries that limit free paths to 1000 nm, at 300 K": {"pure": 17.4, "with_defects": 16.8}}, "below_which_half_of_the_heat_is_carried_by_relaxation_times_at_300_K": {"frequency_THz": {"pure": 1.7}, "free_path_nm": {"pure": 180}}, "mean_scattering_rates_of_phonons_at_300_K_per_ns": {"0.5 THz": {"by_the_defects": 0.0044, "by_their_mass_alone": 0.00054, "by_their_bonds_alone": 0.004, "in_the_pure_crystal": 1.7}, "1 THz": {"by_the_defects": 0.062, "by_their_mass_alone": 0.0086, "by_their_bonds_alone": 0.057, "in_the_pure_crystal": 8.2}, "1.5 THz": {"by_the_defects": 0.28, "by_their_mass_alone": 0.048, "by_their_bonds_alone": 0.27, "in_the_pure_crystal": 20}, "2 THz": {"by_the_defects": 0.91, "by_their_mass_alone": 0.12, "by_their_bonds_alone": 0.88, "in_the_pure_crystal": 35}, "3 THz": {"by_the_defects": 23, "by_their_mass_alone": 0.19, "by_their_bonds_alone": 23, "in_the_pure_crystal": 120}, "4 THz": {"by_the_defects": 10, "by_their_mass_alone": 1.1, "by_their_bonds_alone": 16, "in_the_pure_crystal": 170}}}, "lowest_resonance": "none up to 6.1 THz, below which over 90% of the pure crystal's heat is carried", "the_guest's_neighbours": [{"to": "3 O", "distance_Å": 1.86, "stretching_constant_eV_per_Å2": 12.1}, {"to": "1 O", "distance_Å": 1.95, "stretching_constant_eV_per_Å2": 4.3}, {"to": "1 O", "distance_Å": 1.97, "stretching_constant_eV_per_Å2": 4.3}], "Ga's_neighbours_in_the_pure_crystal": [{"to": "3 O", "distance_Å": 1.91, "stretching_constant_eV_per_Å2": 7.0}, {"to": "2 O", "distance_Å": 1.96, "stretching_constant_eV_per_Å2": 4.8}], "principal_stiffnesses_against_moving_that_atom_alone_eV_per_Å2": {"Ti": [20.1, 31.8, 31.8], "Ga in the pure crystal": [17.0, 20.2, 20.2]}}, "PBEsol": {"mean_conductivity_at_300_K_without_free_carriers_W_per_m_K": {"pure": 23.3, "1e17 per cm³": 23.3, "1e18 per cm³": 23.3, "1e19 per cm³": 23.2, "1e20 per cm³": 22.6, "1e21 per cm³": 18.9}, "defects_per_cm3_that_lower_it_by": {"a tenth": 4.2e+20, "half": "over 1e21"}, "with_1e20_defects_per_cm3": {"fall_at_300_K_percent": 2.9, "added_thermal_resistivity_at_300_K_m_K_per_kW": 1.3, "conductivity_at_300_K_with_part_of_the_scattering_W_per_m_K": {"the change of mass alone": 23.2, "the change of the bonds alone": 22.7}, "other_conductivities_W_per_m_K": {"across c, at 300 K": {"pure": 26.2, "with_defects": 25.4}, "along c, at 300 K": {"pure": 17.5, "with_defects": 17.1}, "at 200 K": {"pure": 41.0, "with_defects": 39.0}, "at 400 K": {"pure": 16.3, "with_defects": 16.0}, "at 600 K": {"pure": 10.2, "with_defects": 10.1}, "with boundaries that limit free paths to 20 nm, at 300 K": {"pure": 5.48, "with_defects": 5.28}, "with boundaries that limit free paths to 100 nm, at 300 K": {"pure": 9.81, "with_defects": 9.43}, "with boundaries that limit free paths to 1000 nm, at 300 K": {"pure": 16.0, "with_defects": 15.4}}, "below_which_half_of_the_heat_is_carried_by_relaxation_times_at_300_K": {"frequency_THz": {"pure": 1.6}, "free_path_nm": {"pure": 190}}, "mean_scattering_rates_of_phonons_at_300_K_per_ns": {"0.5 THz": {"by_the_defects": 0.0049, "by_their_mass_alone": 0.00063, "by_their_bonds_alone": 0.0044, "in_the_pure_crystal": 1.9}, "1 THz": {"by_the_defects": 0.07, "by_their_mass_alone": 0.01, "by_their_bonds_alone": 0.064, "in_the_pure_crystal": 8.4}, "1.5 THz": {"by_the_defects": 0.33, "by_their_mass_alone": 0.056, "by_their_bonds_alone": 0.31, "in_the_pure_crystal": 22}, "2 THz": {"by_the_defects": 1.2, "by_their_mass_alone": 0.14, "by_their_bonds_alone": 1.1, "in_the_pure_crystal": 40}, "3 THz": {"by_the_defects": 22, "by_their_mass_alone": 0.32, "by_their_bonds_alone": 22, "in_the_pure_crystal": 120}, "4 THz": {"by_the_defects": 16, "by_their_mass_alone": 1.7, "by_their_bonds_alone": 25, "in_the_pure_crystal": 190}}}, "lowest_resonance": {"frequency_THz": 2.9}, "the_guest's_neighbours": [{"to": "3 O", "distance_Å": 1.87, "stretching_constant_eV_per_Å2": 12.1}, {"to": "1 O", "distance_Å": 1.96, "stretching_constant_eV_per_Å2": 4.5}, {"to": "1 O", "distance_Å": 1.98, "stretching_constant_eV_per_Å2": 4.3}], "Ga's_neighbours_in_the_pure_crystal": [{"to": "3 O", "distance_Å": 1.91, "stretching_constant_eV_per_Å2": 6.9}, {"to": "1 O", "distance_Å": 1.96, "stretching_constant_eV_per_Å2": 5.1}, {"to": "1 O", "distance_Å": 1.97, "stretching_constant_eV_per_Å2": 4.8}], "principal_stiffnesses_against_moving_that_atom_alone_eV_per_Å2": {"Ti": [18.5, 30.0, 30.0], "Ga in the pure crystal": [16.3, 19.0, 19.0]}}}, "agreement": "At 300 K, 1e20 of these defects per cm³ lower the mean conductivity by 2.7% in r²SCAN, 2.8% in HSE06 and 2.9% in PBEsol. So the methods agree closely on the added resistivity, whose largest value is 1.13 times the smallest. Beside that of the Ga that it replaces, the guest's mean stiffness is 41% higher in r²SCAN, 46% higher in HSE06 and 45% higher in PBEsol. In every method the change of the bonds alone scatters more than that of mass. The lowest resonance is at 2.9 THz in PBEsol, but r²SCAN and HSE06 have none in the range that was searched.", "structure": {"host": {"cell_in_Å": {"r²SCAN": {"a": 3.317, "c": 25.809}, "HSE06": {"a": 3.313, "c": 25.837}, "PBEsol": {"a": 3.317, "c": 25.791}}, "sites_in_r²SCAN": [["Zn", "3a", 0.0, 0.0, -0.0004], ["In", "3a", 0.0, 0.0, 0.2153], ["Ga", "3a", 0.0, 0.0, 0.4313], ["O", "3a", 0.0, 0.0, 0.0973], ["O", "3a", 0.0, 0.0, 0.3548], ["O", "3a", 0.0, 0.0, 0.507], ["O", "3a", 0.0, 0.0, 0.9232]], "starting_structure": "a calculated one from the Materials Project"}, "the_guest's_place_in_r²SCAN_as_fractions_of_the_cell": [0.0, 0.0, 0.432], "nearby_atoms_in_r²SCAN_in_Å_from_the_guest_with_x_along_a_and_y_in_the_plane_of_a_and_b": [["Ti", 0.0, 0.0, 0.0], ["O", -1.62, 0.94, -0.01], ["O", 0.0, -1.87, -0.01], ["O", 1.62, 0.94, -0.01], ["O", 0.0, 0.0, 1.96], ["O", 0.0, 0.0, -1.98], ["Zn", -1.68, 0.97, -2.59], ["Zn", 0.0, -1.93, -2.59], ["Zn", 1.68, 0.97, -2.59], ["Ga", 1.68, -2.89, 0.0], ["Ga", 1.66, 2.9, 0.0], ["Ga", -1.66, 2.9, 0.0], ["Ga", 3.34, -0.01, 0.0], ["Ga", -3.34, -0.01, 0.0], ["Ga", -1.68, -2.89, 0.0]]}, "notes": {"on all the methods": ["These values are for this defect alone, spread at random, with no clusters or precipitates. The higher concentrations may be far more than the crystal can dissolve.", "A charged defect comes with free carriers or with other defects that balance its charge, and their own scattering is left out, as is any heat that carriers conduct. For a shallow dopant, the free carriers can scatter more than the dopant does.", "The charge's pull on the ions is included only within the supercell. In 16 tests in r²SCAN, carrying it on to 11 Å by Coulomb's law typically raised the added resistivity by about 10% (from −4 to +21%), so it's probably a little low here, unless other charges screen that pull. The rates at the lowest frequencies typically rose by half, and at most nearly threefold, while some others fell. In 56 more tests it moved the lowest resonance by over 10% in about a tenth, and at most by a factor of two.", "In r²SCAN the defect has less symmetry in the small supercell than in the large one. So where HSE06 and PBEsol split neighbours or stiffnesses that are alike in r²SCAN, that's probably their small supercell's doing.", "Spin–orbit coupling is left out.", "In r²SCAN, the added resistivity at 1e20 per cm³ changes by 0.15% without the finest mesh of wavevectors, by relaxation times, and by 13% if the second neighbours' own force constants come from the strain alone.", "The real material's atoms are disordered, which scatters phonons strongly. This ordered model conducts much better, so a defect lowers its conductivity by a larger share.", "The pure crystal's own force constants and scattering rates were calculated once beforehand, in 1,491 core-hours, which the runs below leave out.", "VASP prints its BRMIX warning once in a charged cell's first, rough run, since that starts from neutral atoms' density. That one is harmless."]}, "run_times": ["r²SCAN relaxation in VASP (63 atoms): 722 s on 16 vCPUs (AMD EPYC).", "r²SCAN force constants in VASP, 2 runs (63 atoms): 2,872 to 2,986 s each on 16 vCPUs (AMD EPYC).", "the change in the force constants, and the supercell's stability, 4 runs: 1 to 2 s each on 4 vCPUs (AMD EPYC, Intel Xeon).", "r²SCAN relaxation in VASP (175 atoms): 1,438 s on 32 vCPUs (AMD EPYC).", "r²SCAN force constants in VASP, 4 runs (175 atoms): 2,341 to 5,694 s each on 32 vCPUs (AMD EPYC, Intel Xeon).", "the T-matrix, and the Boltzmann equation in phono3py, 3 runs: 160 to 400 s each on 16 vCPUs (AMD EPYC).", "the scattering's phase shifts, for any resonances, 3 runs: 56 to 76 s each on 16 vCPUs (AMD EPYC, Intel Xeon).", "HSE06 relaxation in VASP (63 atoms): 1,265 s on 16 vCPUs (Intel Xeon).", "HSE06 force constants in VASP, 5 runs (63 atoms): 1,889 to 2,413 s each on 16 vCPUs (AMD EPYC, Intel Xeon).", "PBEsol relaxation in VASP (63 atoms): 284 s on 16 vCPUs (AMD EPYC).", "PBEsol force constants in VASP (63 atoms): 1,665 s on 16 vCPUs (AMD EPYC)."]}